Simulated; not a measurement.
{"formula": "Rb3BiO3", "space_group": "P2_13", "property": "Pockels effect", "method": {"name": "r²SCAN perturbation theory for χ⁽²⁾, the Raman tensors, the Born charges and the vibrations at Γ, in a clamped cell at 0 K and at low optical frequency", "program": "The DFT code, with our own scripts for combining those by Veithen, Gonze and Ghosez's formula", "known_error": "In our tests on ten bulk crystals with gaps over 1.5 eV in r²SCAN, a main entry was typically 16% from the measured one and 0.6 to 1.3 times it, but three or four times off against films of AlN and GaN, and other entries were rougher."}, "notes": ["r is in Voigt's notation, with x, y and z along a, b and c. Symmetry gives the entries that aren't listed, and all change sign in the inverted crystal.", "Each largest value is over all polarisations of the light and directions of the field. The field's sense, which isn't given, is the one that makes r positive, and its parts' signs follow that.", "A field E changes the refractive index n by −n³rE/2.", "A direction in square brackets is a lattice vector's.", "The tests that give the known error had no compound of Bi.", "The values leave out spin–orbit coupling."], "caution": "The crystal's structure or ground state is in some doubt; see the notes after the results.", "structure": {"cell": {"a": 8.784}, "sites": [["Rb", "4a", 0.0238, 0.0238, 0.0238], ["Rb", "4a", 0.2856, 0.2856, 0.2856], ["Rb", "4a", 0.7906, 0.7906, 0.7906], ["Bi", "4a", 0.5161, 0.5161, 0.5161], ["O", "12b", 0.0042, 0.214, 0.4405]], "relaxed_in": "r²SCAN", "starting_structure": "a calculated one from the Materials Project"}, "values": {"largest_r_pm_per_V": 0.09, "largest_n3r_pm_per_V": 0.49, "largest_n3r_over_the_permittivity_along_the_field_pm_per_V": 0.07, "of_the_largest_r": {"light_polarised": "along [111]", "field": "along [111]", "electrons_part_pm_per_V": -0.06, "ions_part_pm_per_V": 0.15, "clamped_permittivity_along_the_field": 7.52, "vibrations_that_give_most": [{"frequency_cm-1": 145, "part_pm_per_V": 0.39, "kinetic_energy": "86% on O and 12% on Rb"}, {"frequency_cm-1": 254, "part_pm_per_V": -0.35, "kinetic_energy": "96% on O"}]}, "r_pm_per_V": {"r41": -0.08}, "electrons_parts_pm_per_V": {"r41": 0.05}, "ions_parts_pm_per_V": {"r41": -0.13}, "refractive_index": 1.751}, "ground_state": {"method": "r²SCAN", "program": "dft", "energy_above_hull_meV_per_atom": 0, "magnetic_order": "none"}, "notes_on_the_results": {"notes": ["The electrons' response keeps r²SCAN's own gap, which is about 3.6 eV on its k-mesh, though a mesh can miss the band edges. The cell is clamped, as above its acoustic resonances, so the part that a piezoelectric strain adds is left out.", "An assumed error of 0.06 eV/Å² in the force constants could change the largest r by about 0.06 pm/V.", "The product n³r is largest for about the same light and field as r.", "The ratio of n³r to the clamped permittivity along the field is largest for about the same light and field as r.", "The remaining notes are on the crystal's structure and ground state.", "Learned potentials relaxed some other structures of this formula and put them higher, and DFT didn't calculate them, so one may still be lower.", "Without spin–orbit coupling, a wide gap in r²SCAN of an oxide of Bi is typically within about 10% of the measured edge of absorption."]}, "run_times": {"this_property": ["r²SCAN DFPT Raman tensors and χ⁽²⁾ with their ground state (28 atoms, 2×2×2 k-mesh, 3×3×3 k-mesh for the density and further k-points of its own for the field's response): 3.0 min on 16 vCPUs (Intel Xeon).", "r²SCAN DFPT Γ-point phonons, permittivity and Born charges with their ground state (28 atoms, 3×3×3 k-mesh, further k-points of its own for the field's response): 84 s on 16 vCPUs (AMD EPYC).", "Together these used 70 vCPU-minutes."]}}